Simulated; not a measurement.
{"formula": "Cs3NaPb4", "space_group": "Cmcm", "property": "infrared spectrum", "method": {"name": "r²SCAN, from the harmonic vibrations at Γ and the Born charges", "program": "dft", "known_error": "In our tests of r²SCAN on 200 measured infrared and Raman lines of 41 crystals, half of the frequencies were within 1.6% and nine in ten within 7%, soft ones worst, but no intensity was compared with a measurement."}, "notes": ["By symmetry, the optical modes are 7Ag + 5B1g + 3B2g + 6B3g, seen in Raman spectra alone; 7B1u + 8B2u + 5B3u, seen in infrared spectra alone; and 4Au, seen in neither.", "The lines are at their harmonic, transverse frequencies. Stability away from Γ wasn't calculated. Intensities are areas, averaged over directions and for a mole of the formula as it's written. A relative one has the largest as 100, and is null where symmetry forbids the line. Brackets give the direction of the field that is absorbed. Only the main shares of the kinetic energy are given.", "The values leave out spin–orbit coupling."], "caution": "The crystal's structure or ground state is in some doubt; see the notes after the results.", "structure": {"cell": {"a": 7.416, "b": 17.507, "c": 11.175}, "sites": [["Cs", "4c", 0, 0.2373, 0.25], ["Cs", "8f", 0, 0.3885, 0.5548], ["Na", "4a", 0, 0, 0], ["Pb", "8f", 0, 0.1715, 0.6137], ["Pb", "8g", 0.2179, 0.9528, 0.25]], "relaxed_in": "r²SCAN", "starting_structure": "a measured one from the Crystallography Open Database"}, "values": {"infrared_active_lines": 20, "strongest_line_cm-1": 186, "its_intensity_km_per_mol": 113, "total_intensity_km_per_mol": 385, "highest_polar_longitudinal_frequency_cm-1": 191, "lines": [{"frequency_cm-1": 22, "symmetry": "B1g", "relative_intensity": null, "raman_active": true, "kinetic_energy": "Pb 89%"}, {"frequency_cm-1": 22, "symmetry": "B1u (∥ c)", "relative_intensity": 0, "raman_active": false, "kinetic_energy": "Pb 72%, Cs 24%"}, {"frequency_cm-1": 23, "symmetry": "B3u (∥ a)", "relative_intensity": 0, "raman_active": false, "kinetic_energy": "Pb 97%"}, {"frequency_cm-1": 26, "symmetry": "B1g", "relative_intensity": null, "raman_active": true, "kinetic_energy": "Pb 91%"}, {"frequency_cm-1": 29, "symmetry": "B2g", "relative_intensity": null, "raman_active": true, "kinetic_energy": "Pb 89%"}, {"frequency_cm-1": 29, "symmetry": "Au", "relative_intensity": null, "raman_active": false, "kinetic_energy": "Pb 93%"}, {"frequency_cm-1": 30, "symmetry": "B3g", "relative_intensity": null, "raman_active": true, "kinetic_energy": "Cs 68%, Pb 32%"}, {"frequency_cm-1": 30, "symmetry": "Ag", "relative_intensity": null, "raman_active": true, "kinetic_energy": "Cs 85%, Pb 15%"}, {"frequency_cm-1": 32, "symmetry": "Ag", "relative_intensity": null, "raman_active": true, "kinetic_energy": "Pb 74%, Cs 26%"}, {"frequency_cm-1": 33, "symmetry": "B3g", "relative_intensity": null, "raman_active": true, "kinetic_energy": "Pb 58%, Cs 42%"}, {"frequency_cm-1": 34, "symmetry": "B1g", "relative_intensity": null, "raman_active": true, "kinetic_energy": "Cs 91%"}, {"frequency_cm-1": 36, "symmetry": "B2u (∥ b)", "relative_intensity": 21, "raman_active": false, "kinetic_energy": "Cs 89%"}, {"frequency_cm-1": 38, "symmetry": "Au", "relative_intensity": null, "raman_active": false, "kinetic_energy": "Cs 91%"}, {"frequency_cm-1": 38, "symmetry": "B1u (∥ c)", "relative_intensity": 30, "raman_active": false, "kinetic_energy": "Cs 76%, Pb 24%"}, {"frequency_cm-1": 41, "symmetry": "B2g", "relative_intensity": null, "raman_active": true, "kinetic_energy": "Cs 89%"}, {"frequency_cm-1": 42, "symmetry": "B3u (∥ a)", "relative_intensity": 17, "raman_active": false, "kinetic_energy": "Cs 88%"}, {"frequency_cm-1": 44, "symmetry": "B3g", "relative_intensity": null, "raman_active": true, "kinetic_energy": "Pb 57%, Cs 43%"}, {"frequency_cm-1": 45, "symmetry": "B3u (∥ a)", "relative_intensity": 43, "raman_active": false, "kinetic_energy": "Cs 74%, Pb 24%"}, {"frequency_cm-1": 46, "symmetry": "B3g", "relative_intensity": null, "raman_active": true, "kinetic_energy": "Pb 50%, Cs 50%"}, {"frequency_cm-1": 48, "symmetry": "B1u (∥ c)", "relative_intensity": 4, "raman_active": false, "kinetic_energy": "Cs 93%"}, {"frequency_cm-1": 48, "symmetry": "B1u (∥ c)", "relative_intensity": 3, "raman_active": false, "kinetic_energy": "Cs 73%, Pb 25%"}, {"frequency_cm-1": 48, "symmetry": "B2u (∥ b)", "relative_intensity": 2, "raman_active": false, "kinetic_energy": "Cs 63%, Pb 33%"}, {"frequency_cm-1": 50, "symmetry": "B1g", "relative_intensity": null, "raman_active": true, "kinetic_energy": "Cs 88%"}, {"frequency_cm-1": 51, "symmetry": "Ag", "relative_intensity": null, "raman_active": true, "kinetic_energy": "Cs 88%"}, {"frequency_cm-1": 52, "symmetry": "B2u (∥ b)", "relative_intensity": 18, "raman_active": false, "kinetic_energy": "Cs 84%, Pb 16%"}, {"frequency_cm-1": 60, "symmetry": "B3g", "relative_intensity": null, "raman_active": true, "kinetic_energy": "Cs 92%"}, {"frequency_cm-1": 61, "symmetry": "Ag", "relative_intensity": null, "raman_active": true, "kinetic_energy": "Cs 73%, Pb 27%"}, {"frequency_cm-1": 64, "symmetry": "B2u (∥ b)", "relative_intensity": 11, "raman_active": false, "kinetic_energy": "Pb 60%, Cs 28%"}, {"frequency_cm-1": 71, "symmetry": "Au", "relative_intensity": null, "raman_active": false, "kinetic_energy": "Pb 91%"}, {"frequency_cm-1": 73, "symmetry": "Ag", "relative_intensity": null, "raman_active": true, "kinetic_energy": "Pb 72%, Cs 28%"}, {"frequency_cm-1": 78, "symmetry": "B2g", "relative_intensity": null, "raman_active": true, "kinetic_energy": "Pb 99%"}, {"frequency_cm-1": 89, "symmetry": "B2u (∥ b)", "relative_intensity": 12, "raman_active": false, "kinetic_energy": "Pb 93%"}, {"frequency_cm-1": 91, "symmetry": "B1u (∥ c)", "relative_intensity": 29, "raman_active": false, "kinetic_energy": "Pb 92%"}, {"frequency_cm-1": 92, "symmetry": "Ag", "relative_intensity": null, "raman_active": true, "kinetic_energy": "Pb 100%"}, {"frequency_cm-1": 95, "symmetry": "B3u (∥ a)", "relative_intensity": 7, "raman_active": false, "kinetic_energy": "Pb 98%"}, {"frequency_cm-1": 95, "symmetry": "B1g", "relative_intensity": null, "raman_active": true, "kinetic_energy": "Pb 99%"}, {"frequency_cm-1": 99, "symmetry": "B3g", "relative_intensity": null, "raman_active": true, "kinetic_energy": "Pb 94%"}, {"frequency_cm-1": 101, "symmetry": "B1u (∥ c)", "relative_intensity": 1, "raman_active": false, "kinetic_energy": "Na 90%"}, {"frequency_cm-1": 109, "symmetry": "B2u (∥ b)", "relative_intensity": 2, "raman_active": false, "kinetic_energy": "Na 81%, Pb 19%"}, {"frequency_cm-1": 122, "symmetry": "B3u (∥ a)", "relative_intensity": 0, "raman_active": false, "kinetic_energy": "Na 95%"}, {"frequency_cm-1": 124, "symmetry": "Au", "relative_intensity": null, "raman_active": false, "kinetic_energy": "Na 88%"}, {"frequency_cm-1": 130, "symmetry": "Ag", "relative_intensity": null, "raman_active": true, "kinetic_energy": "Pb 100%"}, {"frequency_cm-1": 131, "symmetry": "B2u (∥ b)", "relative_intensity": 0, "raman_active": false, "kinetic_energy": "Pb 99%"}, {"frequency_cm-1": 186, "symmetry": "B1u (∥ c)", "relative_intensity": 100, "raman_active": false, "kinetic_energy": "Na 94%"}, {"frequency_cm-1": 189, "symmetry": "B2u (∥ b)", "relative_intensity": 39, "raman_active": false, "kinetic_energy": "Na 97%"}]}, "ground_state": {"method": "r²SCAN", "program": "dft", "energy_above_hull_meV_per_atom": 0, "magnetic_order": "none"}, "notes_on_the_results": {"notes": ["The Born charges, as means over directions and each element's atoms, are 1.32 for Cs, 0.60 for Na and −1.14 for Pb. A line's dipole needn't follow from the mean Born charges, since their principal values run from −0.11 to 1.98 for Na and from −2.18 to −0.50 for Pb.", "The remaining notes are on the crystal's structure and ground state.", "Spin–orbit coupling narrows the gap in r²SCAN little, if at all. In our tests on such compounds of Pb, Bi or Po, that gap was typically 20 to 30% narrower than HSE06's, which may itself be too wide."]}, "run_times": {"this_property": ["r²SCAN DFPT Γ-point phonons, permittivity and Born charges with their ground state (16 atoms, 45 k-points, 360-point k-mesh for the density and further k-points of its own for the field's response): 5.0 min on 16 vCPUs (AMD EPYC)."]}}